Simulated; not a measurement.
{"compound": "Sn(C12H20P)2", "formula": "C24H40P2Sn", "g_per_mol": 509.2, "ligands_with_charges_guessed_from_their_bond_lengths": {"C12H20P": "CC(C)(C)c1ccc(C(C)(C)C)[p-]1, bound by 1 P"}, "crystal": "The start is a measured structure (at 150 K, Forissier et al., 1999, doi:10.1039/a902909e; COD 7110555). Some of its sites were disordered, and only one of each was kept. As it's used here, it's in P2_1/c and is made of molecules, with 8 C24H40P2Sn in a primitive cell.", "method": "Plane-wave PAW DFT in VASP 6.6.1, at 520 eV, without spin–orbit coupling. rev-vdW-DF2 relaxed the crystal, with its cell and in its starting symmetry unless a mode at Γ proved clearly unstable, and the free molecule. r²SCAN-D4, r²SCAN+rVV10 and, in all but the dearest crystals, PBE0-D4 are single points on those structures. The compound is taken to stay this crystal and to evaporate whole: melting, other crystal forms, the loss of a ligand and decomposition weren't calculated, so a value doesn't show that it can be sublimed. Each molecule is in a cube that keeps it over 9 Å from its images, with a dipole correction. The crystal's k-mesh is 1×1×1 for its energies, in a primitive cell of 15.9×16.3×20.0 Å, and repeats over at least 10.5 Å for its relaxation. PBE0's exact exchange is cut off at 7 Å in both phases. No larger or smaller molecule was tried in the vapour. Its vibrations weren't calculated, so it has no vapour pressure, and the crystal's stability is untested.", "known_errors": ["In a check against measurements, rev-vdW-DF2 met our marks for enthalpies and temperatures, but missed our mark for changes between like compounds. They're mostly halides, carbonyls, cyclopentadienyls and β-diketonates, with no amide or alkoxide. Some vibrations, single points and gases' shapes were redone after its first scores.", "On 69 measured crystals the enthalpy's mean error was 13% in rev-vdW-DF2, 13% in r²SCAN-D4, 19% in r²SCAN+rVV10 and 11% in PBE0-D4, with biases of +8%, +3%, +17% and +3%. Part of that is the measurements', as two of one compound differ by 13% on average, in the 39 that have several. In rev-vdW-DF2 the change between 92 like pairs was off by 14 kJ/mol (81% of its mean size), with the right sign in 40 of the 53 changes of 10 kJ/mol or more.", "On 29, the kelvins at which a measured pressure is reached were off by 8%, 12%, 8% and 12%, in that order of methods, and the pressures by a mean 1.0, 1.6, 1.0 and 1.7 powers of ten. For the 16 metal-organics, hypothetical packings included, log10 of the calculated pressure over the measured one averaged +1.2, +1.9, +0.1 and +2.4, and 9 M(acac)3's entropies of sublimation were 12 to 20% too high, which r²SCAN+rVV10's high enthalpies offset.", "Hypothetical packings were off by 24% in 25 enthalpies and 15% in 6 temperatures, in rev-vdW-DF2. The worst temperature, ZrBr4's, was off by -44%.", "A second DFT program, our DFT code, repeated 44 early crystals' static energies on the same structures. It differed by a mean 1.5% in r²SCAN+rVV10, but was always lower in rev-vdW-DF2: by 4 to 7% for compounds with carbon, and by up to 18% for halides.", "In small crystals, 680 eV (six tested) or finer grids (five) moved the static energies by 0.6% at most. Another 3 Å on the least vacuum and the mesh's least repeat (eleven) moved them by up to 0.3%, or 2% in SbI3. A larger cell for the vibrations moved six crystals' entropies by up to 1.6%, and their lowest optical modes by up to 7%, but in 39 whose first cell had forces of over 0.04 eV/Å it moved the entropy by up to 6%, and in 17 of those a low mode by 10 to 58%. ", "For a random 30 early molecules of over 35 atoms, a longer search of the gas's shapes, from another seed, gained at most 0.6 kJ/mol (0.3% of the static energy). "], "spin": {"net_unpaired_electrons": "0", "about": "No other spin of the crystal's own molecule was calculated."}, "sublimation": [{"change": "Sn(C12H20P)2, crystal → Sn(C12H20P)2, gas", "static_energy_kJ_per_mol": {"rev-vdW-DF2": 142.2, "r²SCAN-D4": 119.4, "r²SCAN+rVV10": 140.9, "PBE0-D4": 118.3, "range": "23.9 kJ/mol, 18% of their mean size"}, "enthalpy_at_298_K_kJ_per_mol_guessed_as_2RT_less": {"rev-vdW-DF2": 137.2, "r²SCAN-D4": 114.4, "r²SCAN+rVV10": 135.9, "PBE0-D4": 113.3, "range": "23.9 kJ/mol, 19% of their mean size"}}], "parts_of_the_first_static_energy_kJ_per_mol": {"parting_the_rigid_molecules_in_rev-vdW-DF2": 150.1, "their_relaxing_in_the_gas_in_rev-vdW-DF2": -7.9, "the_D4_term_of_r²SCAN-D4": 92.4, "the_D4_term_of_PBE0-D4": 143.5}, "in_rev-vdW-DF2": {"mean_bonds_Å": {"measured": {"Sn–P": 2.813}, "relaxed_crystal": {"Sn–P": 2.852}, "gas": {"Sn–P": 2.808}}, "crystal": {"density_g_per_cm3": 1.333, "short_contacts_between_molecules_Å": {"C···H": 2.57, "H···H": 2.02, "P···H": 2.99}, "space_group": "P2_1/c", "hall_symbol": "-P 2ybc", "cell_Å_and_degrees": [15.906, 19.968, 20.327, 90.0, 128.182, 90.0], "fractional_sites": "Sn 0.3857 0.9239 0.6567; Sn 0.8738 0.8239 0.1594; P 0.4804 0.0518 0.7202; P 0.2882 0.8910 0.4872; P 0.9653 0.6974 0.2349; P 0.7927 0.8536 0.9907; C 0.5548 0.9506 0.8260; C 0.6006 0.9433 0.7846; C 0.1670 0.8908 0.5348; C 0.2168 0.8267 0.5568; C 0.4860 0.0056 0.7985; C 0.5700 0.9935 0.7250; C 0.1950 0.9326 0.4956; C 0.2859 0.8174 0.5371; C 0.5077 0.0492 0.9224; C 0.3406 0.0770 0.7790; C 0.3708 0.9600 0.8334; C 0.7373 0.0165 0.7445; C 0.5633 0.0589 0.6157; C 0.6034 0.9364 0.6321; C 0.0315 0.9916 0.3770; C 0.1406 0.0420 0.5213; C 0.2113 0.0410 0.4404; C 0.3340 0.7022 0.6021; C 0.4696 0.7695 0.6060; C 0.3102 0.7233 0.4696; C 0.4259 0.0230 0.8323; C 0.6169 0.0012 0.6789; C 0.1460 0.0014 0.4596; C 0.3493 0.7537 0.5541; C 0.0382 0.8042 0.3320; C 0.0863 0.8059 0.2917; C 0.7166 0.9235 0.0531; C 0.6613 0.8612 0.0282; C 0.9700 0.7498 0.3089; C 0.0574 0.7518 0.2374; C 0.7908 0.9290 0.0379; C 0.6909 0.8169 0.9921; C 0.9798 0.6879 0.4194; C 0.8914 0.8007 0.3737; C 0.8023 0.7020 0.2782; C 0.1922 0.6827 0.2438; C 0.1562 0.7998 0.1877; C 0.0185 0.7099 0.1047; C 0.9758 0.9711 0.1011; C 0.8528 0.0415 0.1100; C 0.8155 0.0244 0.9719; C 0.6961 0.7093 0.9298; C 0.6312 0.7085 0.0150; C 0.5215 0.7632 0.8734; C 0.9106 0.7358 0.3440; C 0.1051 0.7369 0.1932; C 0.8582 0.9908 0.0558; C 0.6366 0.7497 0.9537; H 0.5722 0.9157 0.8744; H 0.6577 0.9034 0.8006; H 0.1106 0.9051 0.5462; H 0.2028 0.7888 0.5877; H 0.4693 0.0587 0.9517; H 0.5443 0.0962 0.9227; H 0.5722 0.0125 0.9610; H 0.2785 0.0592 0.7146; H 0.3759 0.1230 0.7751; H 0.3009 0.0905 0.8064; H 0.3120 0.9401 0.7696; H 0.3276 0.9716 0.8584; H 0.4288 0.9200 0.8725; H 0.7501 0.0612 0.7817; H 0.7735 0.0258 0.7134; H 0.7797 0.9742 0.7880; H 0.5741 0.1069 0.6470; H 0.4768 0.0499 0.5680; H 0.5985 0.0642 0.5832; H 0.5181 0.9264 0.5811; H 0.6372 0.8928 0.6743; H 0.6445 0.9410 0.6042; H 0.9811 0.9633 0.3876; H 0.0331 0.9638 0.3310; H 0.9935 0.0406 0.3495; H 0.2216 0.0522 0.5795; H 0.0952 0.0154 0.5379; H 0.1011 0.0906 0.4938; H 0.1736 0.0899 0.4121; H 0.2160 0.0136 0.3956; H 0.2934 0.0500 0.4978; H 0.3822 0.6571 0.6157; H 0.2499 0.6863 0.5656; H 0.3600 0.7225 0.6626; H 0.5147 0.7236 0.6156; H 0.5021 0.7894 0.6683; H 0.4846 0.8067 0.5743; H 0.3224 0.7589 0.4348; H 0.2242 0.7113 0.4302; H 0.3545 0.6769 0.4797; H 0.0541 0.8428 0.3765; H 0.1430 0.8450 0.3049; H 0.7031 0.9627 0.0830; H 0.5999 0.8498 0.0352; H 0.9916 0.6399 0.3992; H 0.9406 0.6775 0.4480; H 0.0591 0.7100 0.4672; H 0.9672 0.8250 0.4243; H 0.8472 0.7897 0.3979; H 0.8442 0.8368 0.3218; H 0.7487 0.7351 0.2238; H 0.7624 0.6897 0.3059; H 0.8124 0.6551 0.2551; H 0.1580 0.6363 0.2478; H 0.2559 0.6998 0.3081; H 0.2290 0.6708 0.2136; H 0.2236 0.8181 0.2503; H 0.0975 0.8406 0.1542; H 0.1879 0.7886 0.1537; H 0.9570 0.7482 0.0650; H 0.9789 0.6657 0.1071; H 0.0536 0.6948 0.0742; H 0.0114 0.9488 0.1629; H 0.9832 0.9346 0.0641; H 0.0234 0.0156 0.1109; H 0.8803 0.0191 0.1701; H 0.7708 0.0606 0.0776; H 0.9044 0.0849 0.1246; H 0.8627 0.0696 0.9833; H 0.7309 0.0389 0.9363; H 0.8212 0.9898 0.9325; H 0.6558 0.6610 0.9017; H 0.7793 0.6991 0.9850; H 0.6976 0.7366 0.8833; H 0.5881 0.6611 0.9857; H 0.5888 0.7358 0.0337; H 0.7121 0.6961 0.0722; H 0.5225 0.7935 0.8285; H 0.4741 0.7903 0.8877; H 0.4807 0.7154 0.8427"}, "gas": {"Sn(C12H20P)2": {"search": "The learned potential OrbMol-v2 relaxed 32 shaken starts, with any groups turned, and no other isomer tried. DFT relaxed the shape that it has in the crystal's start, and the potential's lowest. The first ended lower, by 1.8 kJ/mol.", "ligand_atoms_at_bonding_distance": "Sn has 2 P", "dipole_D": 1.77, "structure_Å": "Sn 0.051 0.386 -0.410; P 0.165 -2.374 -0.919; P -0.352 1.091 2.277; C 1.519 -0.875 -2.613; C 2.324 -0.955 -1.444; C -2.199 1.820 0.542; C -1.223 2.855 0.523; C 0.310 -1.565 -2.518; C 1.767 -1.732 -0.416; C -1.909 0.778 1.437; C -0.146 2.635 1.381; C -0.517 -3.064 -4.316; C -2.150 -1.643 -3.053; C -0.570 -0.583 -4.675; C 3.418 -3.337 0.480; C 1.529 -2.594 1.949; C 3.370 -1.000 1.402; C -3.875 0.229 2.830; C -3.653 -0.839 0.567; C -2.143 -1.537 2.428; C 1.193 4.552 0.415; C 2.329 2.822 1.817; C 0.715 4.421 2.874; C -0.723 -1.696 -3.627; C 2.505 -2.146 0.851; C -2.876 -0.343 1.799; C 1.015 3.594 1.604; H 1.826 -0.300 -3.490; H 3.308 -0.481 -1.380; H -3.108 1.865 -0.063; H -1.317 3.726 -0.129; H -1.241 -3.193 -5.137; H -0.654 -3.887 -3.598; H 0.499 -3.141 -4.732; H -2.350 -0.667 -2.581; H -2.307 -2.427 -2.297; H -2.890 -1.792 -3.856; H -0.668 0.414 -4.216; H -1.351 -0.684 -5.445; H 0.404 -0.634 -5.185; H 2.822 -4.179 0.096; H 3.975 -3.680 1.367; H 4.143 -3.049 -0.297; H 0.880 -3.414 1.601; H 0.890 -1.758 2.275; H 2.089 -2.956 2.826; H 2.747 -0.138 1.682; H 4.124 -0.664 0.672; H 3.908 -1.337 2.303; H -4.431 1.080 2.409; H -3.347 0.578 3.731; H -4.599 -0.547 3.130; H -2.968 -1.259 -0.186; H -4.238 -0.034 0.096; H -4.358 -1.632 0.864; H -2.870 -2.302 2.744; H -1.566 -1.233 3.316; H -1.453 -2.002 1.708; H 2.059 5.209 0.591; H 0.312 5.197 0.275; H 1.367 3.997 -0.521; H 3.152 3.522 2.032; H 2.597 2.244 0.917; H 2.250 2.121 2.663; H 0.613 3.765 3.752; H -0.224 4.984 2.759; H 1.530 5.138 3.067"}}}, "run_times": ["r²SCAN single point on a molecule, to choose its spin, in VASP (67 atoms): 55 s on 32 vCPUs (AMD EPYC).", "rev-vdW-DF2 relaxation of a crystal and its cell in VASP, 2 runs (536 atoms): 3,867 to 11,005 s each on 32 vCPUs (Intel Xeon).", "single points on a crystal, up to r²SCAN+rVV10, in VASP (536 atoms): 3,822 s on 32 vCPUs (Intel Xeon).", "single points on a crystal, up to PBE0, in VASP (536 atoms): 11,488 s on 32 vCPUs (AMD EPYC).", "rev-vdW-DF2 single point on a molecule in its crystal's shape, in VASP, 2 runs (67 atoms): 125 to 131 s each on 32 vCPUs (Intel Xeon).", "a search of a molecule's shapes, with the learned potential OrbMol-v2 (67 atoms): 159 s on 8 vCPUs (AMD EPYC).", "rev-vdW-DF2 relaxation of a molecule in VASP, 2 runs (67 atoms): 1,027 to 1,456 s each on 32 vCPUs (AMD EPYC, Intel Xeon).", "single points on a molecule, up to r²SCAN+rVV10, in VASP (67 atoms): 395 s on 32 vCPUs (AMD EPYC).", "single points on a molecule, up to PBE0, in VASP (67 atoms): 758 s on 32 vCPUs (AMD EPYC)."]}